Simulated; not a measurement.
{"guest": "N", "face": "tetragonal MoSi₂(112)", "about": "N in place of Mo, from the face inwards. That bears on whether it gathers at the face of a growing film of MoSi2, or is buried in it. The face was cut from the crystal with a = 3.22, c = 7.87 Å, with Si outermost. Its outer atoms shift off their symmetric places, in patterns that lie within 0.02 eV a cell of one another.", "method": "Plane-wave PAW DFT in VASP 6.6.1, with its usual datasets at 450 eV. rev-vdW-DF2 made the structures, from the proposals of the learned potential PET-MAD. RPBE, BEEF-vdW and r²SCAN+rVV10 are single points on those, with all lengths scaled to each one's own lattice. The face is an ideal one, in a small cell with no other defect, and energies are electronic unless they say otherwise. The slab is Mo20Si48, 10.3 Å thick with its lowest 20 atoms held, in a cell of 0.83 nm² by 24 Å. Its k-mesh is 3×2 shifted for structures and 4×4 shifted for energies, which are extrapolated from a Gaussian smearing of 0.2 eV, and have a dipole correction. The slab's runs have no spin, and each state was tested for a magnet from one start in rev-vdW-DF2. As the clean slab relaxed, an atom moved by 0.34 Å from the ideal cut. Against rev-vdW-DF2's, lengths are +0.5% in RPBE, +0.0% in BEEF-vdW, -0.5% in r²SCAN+rVV10. The guest is counted from NH3 less 3/2 H2, in the gas, and the atom that it replaces from solid Mo, which needn't be in equilibrium with this compound.", "search": "One Mo atom was replaced in each of 3 of its planes. At each site, PET-MAD relaxed 32 starts up to 1.5 Å off the site, and DFT the lowest one or two that stayed within 2.4 Å of it and left the other atoms on theirs. Any structure in which whole planes of the film had slid was set aside, even if lower, since these values are for the unfaulted film. The guest may be lower between the atoms, on top of the face, or where a neighbour has filled the site, none of which is sought here, and nor is any barrier.", "known_errors": ["Our check against measurements, mostly quoted ones, had only lone atoms in pure metals, with no halogen and only two on a lattice site. It added the interstitials' zero-point energies. For the deepest H's energy against the enthalpy of solution in the bulk, in 14 cases (H), rev-vdW-DF2 was off by a mean 0.11 eV (24% of their mean size), and by 21% in the changes between them, which met our mark. The first figure is 42% in RPBE, 52% in BEEF-vdW and 23% in r²SCAN+rVV10. For the face's state against the deepest, beside the enthalpy of segregation, in 15 cases (C, S, Si and H), rev-vdW-DF2 was off by a mean 0.29 eV (23% of their mean size), and by 56% in the changes between them, which missed our mark. The first figure is 25% in RPBE, 25% in BEEF-vdW and 30% in r²SCAN+rVV10. Those on a lattice site were off by 0.70 eV (50%) and 0.75 eV (79%), against measurements that we had marked beforehand as weak.", "In random samples, the differences between a case's states and tops moved by a mean 0.01 eV (1% of their mean size) and at most 0.10 eV, in 174 cases, with two more k-points each way in rev-vdW-DF2. Lone atoms' formation energies then moved by a mean 0.01 eV (1% of their mean size) and at most 0.14 eV, in 171 cases. The Bader charges' grid wasn't tested.", "Our DFT code, a second code with its own datasets, differed on the energies between states and tops by a mean 0.02 eV (1% of their mean size) and at most 0.14 eV, in 122 cases, and in r²SCAN+rVV10 by a mean 0.02 eV (1% of their mean size) and at most 0.15 eV, in 122 cases. It didn't repeat the formation energies.", "On lattice sites, a larger slab moved those differences in rev-vdW-DF2 by a mean 0.11 eV (13% of their mean size) and at most 0.53 eV, in 18 cases, and the formation energies by a mean 0.09 eV (5% of their mean size) and at most 0.59 eV, in 20 cases.", "Between the atoms, a larger slab moved those differences in rev-vdW-DF2 by a mean 0.08 eV (4% of their mean size) and at most 0.37 eV, in 9 cases, and the formation energies by a mean 0.05 eV (4% of their mean size) and at most 0.20 eV, in 9 cases.", "With three times the starts, on the same potential, 1 of 119 states and 1 of 15 tops were new or over 0.05 eV lower."], "sites": [{"site_under_the_outermost_atoms_Å": 1.1, "the_guest_lies": "beside or over the vacancy, rather than in it", "formation_energy_eV": {"rev-vdW-DF2": 2.83, "RPBE": 3.35, "BEEF-vdW": 3.08, "r²SCAN+rVV10": 3.22, "range": "0.52 eV, 17% of their mean size", "signs": "agree"}, "energy_over_that_at_5.0_Å_eV": {"rev-vdW-DF2": -1.95, "RPBE": -1.96, "BEEF-vdW": -2.14, "r²SCAN+rVV10": -2.09, "range": "0.19 eV, 9% of their mean size", "signs": "agree"}, "in_rev-vdW-DF2": {"move_off_the_site_Å": 1.61, "height_over_the_clean_face's_outermost_atoms_Å": -0.22, "nearest_neighbours_Å": {"Si": [1.75, 1.76, 1.84]}, "bader_charge_e": -2.18, "largest_move_of_a_film_atom_Å": 0.86, "it_and_its_neighbours_Å": "N 0.00 0.00 -0.22; Si -1.41 1.01 -0.42; Si 0.27 -1.71 -0.54; Si 1.20 0.48 -1.53"}}, {"site_under_the_outermost_atoms_Å": 3.1, "the_guest_lies": "beside or over the vacancy, rather than in it", "formation_energy_eV": {"rev-vdW-DF2": 3.61, "RPBE": 4.16, "BEEF-vdW": 4.05, "r²SCAN+rVV10": 4.03, "range": "0.55 eV, 14% of their mean size", "signs": "agree"}, "energy_over_that_at_5.0_Å_eV": {"rev-vdW-DF2": -1.17, "RPBE": -1.16, "BEEF-vdW": -1.17, "r²SCAN+rVV10": -1.28, "range": "0.12 eV, 10% of their mean size", "signs": "agree"}, "in_rev-vdW-DF2": {"move_off_the_site_Å": 1.46, "height_over_the_clean_face's_outermost_atoms_Å": -2.03, "nearest_neighbours_Å": {"Si": [1.78, 1.86, 1.87, 1.87]}, "bader_charge_e": -2.34, "largest_move_of_a_film_atom_Å": 0.61, "it_and_its_neighbours_Å": "N 0.00 0.00 -2.03; Si 0.00 -1.64 -1.34; Si 0.00 1.22 -0.63; Si -1.79 0.05 -2.57; Si 1.79 0.05 -2.57"}}, {"site_under_the_outermost_atoms_Å": 5.0, "the_guest_lies": "beside or over the vacancy, rather than in it", "formation_energy_eV": {"rev-vdW-DF2": 4.78, "RPBE": 5.32, "BEEF-vdW": 5.22, "r²SCAN+rVV10": 5.31, "range": "0.54 eV, 10% of their mean size", "signs": "agree"}, "in_rev-vdW-DF2": {"move_off_the_site_Å": 1.26, "height_over_the_clean_face's_outermost_atoms_Å": -4.53, "nearest_neighbours_Å": {"Si": [1.76, 1.85, 1.91, 1.99]}, "bader_charge_e": -2.3, "largest_move_of_a_film_atom_Å": 0.59, "it_and_its_neighbours_Å": "N 0.00 0.00 -4.53; Si 0.27 -1.45 -3.57; Si 0.28 1.10 -3.07; Si -1.91 0.00 -4.40; Si 0.27 -0.98 -6.24"}}], "run_times": ["rev-vdW-DF2 single points on a crystal at several volumes in VASP, 2 runs (1 to 3 atoms): 353 to 444 s each on 16 vCPUs (AMD EPYC).", "RPBE single points on a crystal at several volumes in VASP, 2 runs (1 to 3 atoms): 25 to 72 s each on 16 vCPUs (AMD EPYC).", "BEEF-vdW single points on a crystal at several volumes in VASP, 2 runs (1 to 3 atoms): 420 to 454 s each on 16 vCPUs (AMD EPYC).", "r²SCAN+rVV10 single points on a crystal at several volumes in VASP, 2 runs (1 to 3 atoms): 94 to 568 s each on 16 vCPUs (AMD EPYC).", "a search with the learned potential PET-MAD, 4 runs (68 atoms): 81 to 99 s each on 16 vCPUs (AMD EPYC).", "rev-vdW-DF2 relaxation of a slab in VASP, with the learned potential PET-MAD choosing the steps, 8 runs (68 atoms): 594 to 933 s each on 16 vCPUs (AMD EPYC, Intel Xeon).", "rev-vdW-DF2 single point on a slab in VASP, with Bader's charges by critic2, 6 runs (68 atoms): 480 to 986 s each on 16 vCPUs (AMD EPYC, Intel Xeon).", "RPBE, BEEF-vdW and r²SCAN+rVV10 single points on a slab in VASP, 4 runs (68 atoms): 1,714 to 2,869 s each on 16 vCPUs (AMD EPYC, Intel Xeon).", "rev-vdW-DF2 test for spin in VASP, 4 runs (68 atoms): 1,069 to 1,427 s each on 16 vCPUs (AMD EPYC).", "rev-vdW-DF2 relaxation of a molecule, and its single points in four functionals, in VASP, 2 runs (2 to 4 atoms): 132 to 197 s each on 16 vCPUs (AMD EPYC, Intel Xeon)."]}